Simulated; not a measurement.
{"material": "Sr(111) on AlN(11−20) (wurtzite structure)", "family": "metal films on covalent crystals", "design": {"metal": "Sr(111)", "substrate": "AlN(11-20)"}, "interface": "Sr(111) on AlN(11−20) (wurtzite structure)", "metal_structure": "fcc", "model": "A clean film on a clean face, at 0 K. It is strained to a common cell with at least six of its atoms to a layer, and never to a smaller one or a multiple of that, even where the two lattices match, so it usually meets the face at many different sites. The work of adhesion is the work to part them, or twice the metal's surface energy if that is less. The contact angle follows from it by the Young–Dupré equation.", "method": "r²SCAN+rVV10 with PAW at 450 eV, in the DFT code. The learned potential PET-MAD searched for the face's reconstruction and the film's placing, and DFT relaxed the lowest that it found, with the ceramic's lower half held and the film's outer layers rigid. There is no dipole correction. Each material's crystal and surface energy, and an insulator's band edges, were calculated once beforehand, and aren't among this design's timed runs.", "check_against_measurements": {"summary": "This method failed its check. The work of adhesion was compared with published wetting, mostly read at second hand. Nearly all is of liquid drops, whose works were divided by 0.78, the median ratio of the liquids' measured tensions to the calculated surface energies. On 27 pairs, changes were 0.65 J/m² off, where 0.45 was allowed and predicting none gives 0.61, and the values were 0.7 J/m² too high on average, perhaps because the measured faces were oxidised. Changes of metal on one crystal were 0.44 off, against 0.70, and changes of crystal 0.92, against 0.36. The angle was not scored, and the height and the barrier are unchecked. Only six of the listed crystals were compared, and no film of Sb, Bi or a compound.", "properties": {}}, "caution": "Some of these results are doubtful; see the notes after them.", "work_of_adhesion_J_per_m2": 0.86, "work_to_part_J_per_m2": 1.47, "work_to_part_before_sides_relax_J_per_m2": 1.86, "work_to_part_by_PET_MAD_J_per_m2": 1.21, "given_back_as_sides_relax_J_per_m2": {"film": 0.2, "ceramic": 0.2}, "contact_angle_degrees": 0, "metal_surface_energy_J_per_m2": 0.43, "ceramic_surface_energy_mean_of_both_faces_J_per_m2": 2.71, "first_layer_above_highest_ceramic_atom_angstrom": 2.27, "first_layer_to_nearest_ceramic_atom": {"Sr–Al": {"least_angstrom": 3.15, "mean_angstrom": 3.24, "film_atoms": 7, "film_atoms_near_the_least": 7, "near_means_within_angstrom": 0.35}, "Sr–N": {"least_angstrom": 2.43, "mean_angstrom": 2.47, "film_atoms": 7, "film_atoms_near_the_least": 7, "near_means_within_angstrom": 0.35}}, "in_the_top_angstrom_of_a_cell_of_the_bare_face": "2 N and 2 Al", "area_angstrom2": 106.9, "film_principal_strains": [0.012, -0.0528], "angle_as_laid_between_film_shortest_in_plane_bond_and_face_shortest_repeat_degrees": 10.2, "k_mesh": [3, 3, 1], "electron_barrier_with_HSE06_edges_eV": 2.53, "ceramic_HSE06_gap_on_its_mesh_eV": 5.63, "barrier_range_over_the_middle_atoms_eV": 0.15, "barrier_definition": "The bulk's HSE06 conduction edge, lined up on the electrostatic potential at the slab's middle atoms, less the slab's r²SCAN+rVV10 Fermi level. The range is the span of those atoms' line-ups. That span is between single sites of a thin, relaxed slab, and isn't the mean's error. In 173 test designs the innermost atoms alone moved the mean by at most about 0.25 eV.", "bulk_HSE06_and_r2SCAN_edges_seconds_on_16_CPUs": 20, "structure_relaxed_by_PET_MAD": {"cell_angstrom": [[-10.749, 0.0, 0.0], [5.374, -9.945, 0.0], [0.0, 0.0, 31.744]], "elements": ["Al", "Al", "Al", "Al", "Al", "Al", "Al", "Al", "N", "N", "N", "N", "N", "N", "N", "N", "Al", "Al", "Al", "Al", "N", "N", "N", "N", "Al", "Al", "Al", "Al", "N", "N", "N", "N", "Al", "Al", "Al", "Al", "N", "N", "N", "N", "Al", "Al", "Al", "Al", "N", "N", "N", "N", "Al", "Al", "Al", "Al", "Al", "Al", "Al", "Al", "N", "N", "N", "N", "N", "N", "N", "N", "Al", "Al", "Al", "Al", "Al", "Al", "Al", "Al", "N", "N", "N", "N", "N", "N", "N", "N", "Al", "Al", "Al", "Al", "N", "N", "N", "N", "Al", "Al", "Al", "Al", "N", "N", "N", "N", "Sr", "Sr", "Sr", "Sr", "Sr", "Sr", "Sr", "Sr", "Sr", "Sr", "Sr", "Sr", "Sr", "Sr", "Sr", "Sr", "Sr", "Sr", "Sr", "Sr", "Sr", "Sr", "Sr", "Sr", "Sr", "Sr", "Sr", "Sr"], "positions_angstrom": [[-0.736, -5.057, 5.665], [-6.111, -5.057, 5.665], [-0.736, -0.084, 5.665], [-6.111, -0.084, 5.665], [-4.64, -2.571, 5.665], [0.734, -2.571, 5.665], [0.734, -7.544, 5.665], [-4.64, -7.544, 5.665], [-0.895, -1.849, 5.5], [-6.269, -1.849, 5.5], [-6.269, -6.821, 5.5], [-0.895, -6.821, 5.5], [-4.481, -4.335, 5.5], [0.893, -4.335, 5.5], [0.893, -9.308, 5.5], [-4.481, -9.308, 5.5], [-3.575, -4.956, 6.987], [1.8, -4.956, 6.987], [1.8, -9.928, 6.987], [-3.575, -9.928, 6.987], [-3.582, -1.881, 7.018], [-8.956, -1.881, 7.018], [1.793, -6.853, 7.018], [-3.582, -6.853, 7.018], [-1.8, -2.469, 6.987], [-7.175, -2.469, 6.987], [3.574, -7.442, 6.987], [-1.8, -7.442, 6.987], [-1.794, -4.367, 7.019], [-7.168, -4.367, 7.019], [3.581, -9.339, 7.019], [-1.794, -9.339, 7.019], [-0.896, -4.969, 8.59], [-6.27, -4.969, 8.59], [4.479, -9.942, 8.59], [-0.896, -9.942, 8.59], [-0.896, -1.894, 8.59], [-6.27, -1.894, 8.59], [-6.27, -6.867, 8.59], [-0.896, -6.867, 8.59], [-4.479, -2.483, 8.59], [0.896, -2.483, 8.59], [0.896, -7.456, 8.59], [-4.479, -7.456, 8.59], [-4.479, -4.38, 8.59], [0.896, -4.38, 8.59], [0.896, -9.353, 8.59], [-4.479, -9.353, 8.59], [-3.574, -4.976, 10.093], [1.797, -4.976, 10.122], [1.789, -9.944, 10.128], [-3.577, -9.947, 10.109], [-1.786, -2.491, 10.135], [-7.164, -2.475, 10.132], [3.579, -7.464, 10.105], [-1.794, -7.457, 10.135], [-3.577, -1.892, 10.149], [-8.962, -1.901, 10.167], [1.785, -6.876, 10.152], [-3.589, -6.872, 10.163], [-1.78, -4.391, 10.161], [-7.165, -4.378, 10.149], [3.587, -9.36, 10.153], [-1.786, -9.358, 10.164], [-0.859, -4.974, 11.722], [-6.268, -4.967, 11.69], [4.489, -9.988, 11.69], [-0.896, -9.922, 11.75], [-4.47, -2.457, 11.713], [0.91, -2.519, 11.74], [0.864, -7.465, 11.709], [-4.474, -7.458, 11.745], [-0.875, -1.922, 11.726], [-6.259, -1.88, 11.717], [-6.256, -6.865, 11.688], [-0.914, -6.866, 11.724], [-4.496, -4.351, 11.655], [0.926, -4.404, 11.727], [0.892, -9.356, 11.723], [-4.49, -9.36, 11.698], [-3.42, -5.034, 12.939], [1.908, -5.077, 13.157], [-3.52, -0.065, 13.18], [-8.836, -0.132, 13.022], [-3.579, -1.897, 13.271], [-8.911, -1.924, 13.29], [1.818, -6.898, 13.221], [-3.637, -6.781, 13.304], [-1.841, -2.534, 13.217], [-7.164, -2.565, 13.179], [3.466, -7.608, 13.009], [-1.89, -7.458, 13.223], [-1.782, -4.364, 13.244], [-7.119, -4.408, 13.29], [3.597, -9.39, 13.228], [-1.85, -9.307, 13.276], [-1.604, -4.963, 15.636], [1.669, -2.883, 15.62], [-4.387, -2.07, 15.596], [1.264, -7.427, 15.528], [-5.807, -5.658, 15.137], [4.41, -9.921, 15.48], [-1.903, -9.367, 15.779], [-4.431, -4.147, 19.229], [-0.665, -2.606, 19.156], [-7.477, -1.317, 19.329], [-1.331, -6.951, 19.313], [2.451, -5.477, 19.114], [1.694, -9.739, 19.155], [-5.159, -8.3, 19.124], [-6.986, -3.502, 22.742], [-3.147, -2.082, 22.742], [0.692, -0.661, 22.742], [-3.915, -6.344, 22.742], [-0.076, -4.923, 22.742], [-0.844, -9.185, 22.742], [2.995, -7.765, 22.742], [-2.38, -4.45, 26.244], [1.459, -3.029, 26.244], [-5.451, -1.608, 26.244], [0.692, -7.291, 26.244], [-6.218, -5.87, 26.244], [3.763, -10.133, 26.244], [-3.147, -8.712, 26.244]]}, "structure_relaxed_by_DFT": {"cell_angstrom": [[-10.749, 0.0, 0.0], [5.374, -9.945, 0.0], [0.0, 0.0, 31.744]], "elements": ["Al", "Al", "Al", "Al", "Al", "Al", "Al", "Al", "N", "N", "N", "N", "N", "N", "N", "N", "Al", "Al", "Al", "Al", "N", "N", "N", "N", "Al", "Al", "Al", "Al", "N", "N", "N", "N", "Al", "Al", "Al", "Al", "N", "N", "N", "N", "Al", "Al", "Al", "Al", "N", "N", "N", "N", "Al", "Al", "Al", "Al", "Al", "Al", "Al", "Al", "N", "N", "N", "N", "N", "N", "N", "N", "Al", "Al", "Al", "Al", "Al", "Al", "Al", "Al", "N", "N", "N", "N", "N", "N", "N", "N", "Al", "Al", "Al", "Al", "N", "N", "N", "N", "Al", "Al", "Al", "Al", "N", "N", "N", "N", "Sr", "Sr", "Sr", "Sr", "Sr", "Sr", "Sr", "Sr", "Sr", "Sr", "Sr", "Sr", "Sr", "Sr", "Sr", "Sr", "Sr", "Sr", "Sr", "Sr", "Sr", "Sr", "Sr", "Sr", "Sr", "Sr", "Sr", "Sr"], "positions_angstrom": [[-0.736, -5.057, 5.665], [-6.111, -5.057, 5.665], [-0.736, -0.084, 5.665], [-6.111, -0.084, 5.665], [-4.64, -2.571, 5.665], [0.734, -2.571, 5.665], [0.734, -7.544, 5.665], [-4.64, -7.544, 5.665], [-0.895, -1.849, 5.5], [-6.269, -1.849, 5.5], [-6.269, -6.821, 5.5], [-0.895, -6.821, 5.5], [-4.481, -4.335, 5.5], [0.893, -4.335, 5.5], [0.893, -9.308, 5.5], [-4.481, -9.308, 5.5], [-3.575, -4.956, 6.987], [1.8, -4.956, 6.987], [1.8, -9.928, 6.987], [-3.575, -9.928, 6.987], [-3.582, -1.881, 7.018], [-8.956, -1.881, 7.018], [1.793, -6.853, 7.018], [-3.582, -6.853, 7.018], [-1.8, -2.469, 6.987], [-7.175, -2.469, 6.987], [3.574, -7.442, 6.987], [-1.8, -7.442, 6.987], [-1.794, -4.367, 7.019], [-7.168, -4.367, 7.019], [3.581, -9.339, 7.019], [-1.794, -9.339, 7.019], [-0.896, -4.969, 8.59], [-6.27, -4.969, 8.59], [4.479, -9.942, 8.59], [-0.896, -9.942, 8.59], [-0.896, -1.894, 8.59], [-6.27, -1.894, 8.59], [-6.27, -6.867, 8.59], [-0.896, -6.867, 8.59], [-4.479, -2.483, 8.59], [0.896, -2.483, 8.59], [0.896, -7.456, 8.59], [-4.479, -7.456, 8.59], [-4.479, -4.38, 8.59], [0.896, -4.38, 8.59], [0.896, -9.353, 8.59], [-4.479, -9.353, 8.59], [-3.575, -4.973, 10.119], [1.796, -4.975, 10.134], [1.787, -9.942, 10.138], [-3.579, -9.944, 10.129], [-1.788, -2.488, 10.141], [-7.165, -2.476, 10.143], [3.578, -7.462, 10.119], [-1.798, -7.456, 10.139], [-3.577, -1.889, 10.13], [-8.959, -1.896, 10.141], [1.787, -6.873, 10.134], [-3.59, -6.87, 10.138], [-1.783, -4.384, 10.138], [-7.166, -4.377, 10.133], [3.582, -9.357, 10.133], [-1.79, -9.356, 10.141], [-0.876, -4.964, 11.716], [-6.27, -4.961, 11.695], [4.483, -9.965, 11.691], [-0.912, -9.918, 11.743], [-4.47, -2.454, 11.706], [0.913, -2.502, 11.725], [0.87, -7.455, 11.705], [-4.474, -7.444, 11.735], [-0.87, -1.903, 11.695], [-6.26, -1.875, 11.702], [-6.262, -6.86, 11.672], [-0.906, -6.857, 11.696], [-4.496, -4.344, 11.648], [0.914, -4.39, 11.7], [0.877, -9.347, 11.694], [-4.491, -9.348, 11.69], [-3.487, -4.959, 13.07], [1.872, -5.029, 13.192], [-3.559, -0.025, 13.198], [-8.896, -0.08, 13.12], [-3.564, -1.88, 13.225], [-8.908, -1.912, 13.239], [1.807, -6.872, 13.198], [-3.614, -6.765, 13.23], [-1.814, -2.5, 13.215], [-7.147, -2.539, 13.214], [3.489, -7.561, 13.067], [-1.891, -7.429, 13.208], [-1.776, -4.347, 13.22], [-7.131, -4.397, 13.252], [3.576, -9.374, 13.197], [-1.848, -9.291, 13.245], [-1.573, -4.892, 15.603], [1.531, -2.664, 15.586], [-4.294, -2.089, 15.549], [1.292, -7.307, 15.532], [-5.899, -5.487, 15.232], [4.33, -9.781, 15.474], [-1.718, -9.398, 15.706], [-4.473, -4.087, 19.186], [-0.715, -2.563, 19.125], [-7.54, -1.275, 19.27], [-1.373, -6.898, 19.26], [2.411, -5.432, 19.084], [1.644, -9.687, 19.103], [-5.175, -8.278, 19.05], [-6.965, -3.491, 22.676], [-3.126, -2.07, 22.676], [0.713, -0.649, 22.676], [-3.894, -6.332, 22.676], [-0.055, -4.912, 22.676], [-0.823, -9.174, 22.676], [3.016, -7.753, 22.676], [-2.358, -4.438, 26.178], [1.481, -3.017, 26.178], [-5.429, -1.596, 26.178], [0.713, -7.28, 26.178], [-6.197, -5.859, 26.178], [3.784, -10.121, 26.178], [-3.126, -8.7, 26.178]]}, "work_of_adhesion_is_capped": "The calculated work to part is larger than the metal's own work of cohesion, so the work of adhesion is the latter. The work to part is the interface's, and a margin of under about 0.1 J/m² doesn't settle which would break first.", "notes_on_the_results": {"warnings": ["The first layer's atoms have moved sideways against one another by 0.6 Å in rms, so that layer has turned or rearranged under the rest of the film, and the results are for that structure. In PET-MAD this placing takes 1.21 J/m² to part, against a median of 1.20 for all 16."]}, "run_times": ["search of a film's placings with PET-MAD (124 atoms): 111 s on 16 vCPUs (Intel Xeon).", "r²SCAN+rVV10 relaxation of a slab, 5 runs (28 to 124 atoms): 88 to 646 s each on 16 vCPUs (Intel Xeon).", "r²SCAN+rVV10 levels of a slab (124 atoms): 156 s on 16 vCPUs (Intel Xeon)."]}